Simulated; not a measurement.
{"material": "P4₂/mnm TiO₂(100) on Im-3m Fe(100)", "what": "A dielectric film's permittivity, and the inverse capacitance of its ideal interface, calculated in r²SCAN+rVV10", "check_against_measurements": "The interface capacitance from this method failed its check against measurements, so it is only an ideal, abrupt interface's and shouldn't be taken for a real device's. On six measured capacitors it did worse than guessing, being about 60 m²/F too low for two of amorphous Al₂O₃, for which sapphire stood in, and from 7 too low to 9 too high for the others. The permittivities were far better than guessing, but also missed the bars that were set beforehand: the static one through a few crystals with soft modes, and the electronic one narrowly.", "cell": {"method": "Both lattices are from r²SCAN+rVV10 in VASP, and the electrode is strained to fit the film. This is the pair's smallest fit, whose faces needn't be those that would grow. The learned potential PET-MAD, with D3's dispersion, relaxed 32 placings and chose the endings and how the two lie. The potential has no spin, so it held the electrode rigid, with stand-ins for any Fe or Co. r²SCAN+rVV10 in our DFT code then relaxed the stack to 0.01 eV/Å, within any symmetry that it nearly had, and with the electrode's last 3 Å held where that potential left it. In DFT the electrode started as a ferromagnet. It wasn't searched for unstable modes, and nothing tests whether the two would react.", "film": {"bulk_lattice_lengths_A": [4.587, 4.587, 2.957], "atoms": 90, "thickness_between_outer_atoms_A": 22.8, "plane_at_the_interface_before_relaxing": "3 O"}, "electrode": {"bulk_lattice_lengths_A": [2.855, 2.855, 2.855], "atoms": 35, "thickness_between_outer_atoms_A": 8.7, "plane_at_the_interface_before_relaxing": "5 Fe", "strain_in_the_plane": "+3.6% and −3.6%"}, "shortest_distance_across": "1.88 Å, from the electrode's Fe to the film's O"}, "with_frozen_ions": {"method": "r²SCAN+rVV10, with electrons and then holes drawn in by a charged sheet over the film. The ions are frozen.", "program": "our DFT code", "no_value": "The gate changed the filling of the film's own levels by more than our limit, which is 2% of the added carriers, with both electrons and holes. That says nothing of a real stack's leakage, since this functional's gaps are too narrow and the levels may belong to the film's cut faces."}, "bulk_crystal": {"method": "The dielectric response of the film's bulk crystal in r²SCAN+rVV10, along the film's normal, at 0 K and in a fixed cell", "program": "our DFT code", "known_error": "Against measurements, the electronic value was 5% too high on average (41 crystals). The static one was a median of 5% off (43), but up to 60% too high where a mode is soft, and over three times too high in rutile.", "warnings": ["Some of these results are doubtful; see the notes after them."], "pressure_at_this_lattice_GPa": -1.0, "static_permittivity": 311.0, "electronic_permittivity": 6.61, "notes_on_the_results": {"warnings": ["The static dielectric tensor may be off by 0.2% because a polar mode is soft. Rerun with .accuracy('high') and without any SCF tolerance, then compare the two tensors."]}}, "structure": {"about": "As relaxed above. The first 90 atoms are the film's.", "cell_in_the_plane_A": [[2.957, 0.0], [0.0, 13.762]], "symbols": "O Ti O O Ti O O Ti O O Ti O O Ti O O Ti O O Ti O O Ti O O Ti O O Ti O O Ti O O Ti O O Ti O O Ti O O Ti O O Ti O O Ti O O Ti O O Ti O O Ti O O Ti O O Ti O O Ti O O Ti O O Ti O O Ti O O Ti O O Ti O O Ti O O Ti O Fe Fe Fe Fe Fe Fe Fe Fe Fe Fe Fe Fe Fe Fe Fe Fe Fe Fe Fe Fe Fe Fe Fe Fe Fe Fe Fe Fe Fe Fe Fe Fe Fe Fe Fe", "positions_A": "2.96 1.99 38.87; 1.48 2.49 37.90; 0.00 3.69 37.12; 1.48 1.30 36.52; 2.96 14.02 35.66; 1.48 4.02 34.77; 0.00 1.74 34.23; 1.48 2.57 33.33; 0.00 3.54 32.45; 1.48 1.24 31.94; 0.00 0.29 31.07; 1.48 4.01 30.16; 0.00 1.72 29.65; 1.48 2.61 28.79; 0.00 3.52 27.86; 1.48 1.23 27.35; 0.00 0.30 26.52; 1.48 3.98 25.55; 0.00 1.69 25.04; 1.48 2.59 24.21; 0.00 3.50 23.25; 1.48 1.25 22.70; 0.00 0.31 21.90; 1.48 3.99 20.91; 2.96 1.68 20.34; 1.48 2.62 19.57; 2.96 3.58 18.54; 1.48 1.35 17.94; 2.96 14.00 17.36; 1.48 4.70 16.11; 2.96 6.58 38.87; 1.48 7.08 37.90; 0.00 8.28 37.12; 1.48 5.89 36.52; 2.96 4.84 35.67; 1.48 8.61 34.77; 0.00 6.33 34.23; 1.48 7.16 33.35; 0.00 8.13 32.46; 1.48 5.83 31.94; 0.00 4.89 31.07; 1.48 8.59 30.15; 0.00 6.30 29.64; 1.48 7.19 28.77; 0.00 8.10 27.85; 1.48 5.80 27.34; 0.00 4.88 26.50; 1.48 8.59 25.56; 0.00 6.28 25.05; 1.48 7.19 24.21; 0.00 8.10 23.28; 1.48 5.79 22.74; 0.00 4.85 21.93; 1.48 8.61 21.03; 2.96 6.31 20.48; 1.48 7.22 19.74; 2.96 8.23 18.79; 1.48 6.04 18.16; 2.96 5.01 17.43; 1.48 8.69 16.44; 2.96 11.18 38.87; 1.48 11.68 37.90; 0.00 12.87 37.11; 1.48 10.48 36.52; 2.96 9.43 35.67; 1.48 13.20 34.77; 0.00 10.91 34.23; 1.48 11.74 33.34; 0.00 12.71 32.45; 1.48 10.41 31.94; 0.00 9.46 31.07; 1.48 13.18 30.15; 0.00 10.89 29.65; 1.48 11.76 28.78; 0.00 12.69 27.86; 1.48 10.40 27.35; 0.00 9.48 26.48; 1.48 13.19 25.58; 0.00 10.90 25.05; 1.48 11.82 24.22; 0.00 12.73 23.26; 1.48 10.44 22.77; 0.00 9.50 21.97; 1.48 13.17 20.95; 2.96 10.85 20.42; 1.48 11.77 19.63; 2.96 12.76 18.65; 1.48 10.58 18.03; 0.00 9.42 17.45; 1.48 13.31 16.19; 1.48 0.67 6.00; 2.96 13.06 7.43; 1.48 0.67 8.86; 2.96 13.05 10.29; 1.48 0.68 11.71; 2.96 13.07 13.13; 1.48 0.67 14.54; 1.48 11.68 6.00; 2.96 10.31 7.43; 1.48 11.68 8.86; 2.96 10.30 10.31; 1.48 11.66 11.75; 2.96 10.35 13.28; 1.48 11.86 14.70; 1.48 8.93 6.00; 2.96 7.56 7.43; 1.48 8.93 8.86; 2.96 7.58 10.30; 1.48 8.96 11.79; 2.96 7.52 13.17; 1.48 8.86 14.57; 1.48 6.18 6.00; 2.96 4.80 7.43; 1.48 6.18 8.86; 2.96 4.81 10.27; 1.48 6.19 11.71; 2.96 4.77 13.08; 1.48 6.02 14.56; 1.48 3.43 6.00; 2.96 2.05 7.43; 1.48 3.43 8.86; 2.96 2.04 10.27; 1.48 3.40 11.69; 2.96 2.06 13.16; 1.48 3.43 14.58"}, "run_times": ["structure search with the learned potential PET-MAD and D3 (125 atoms): 261 s on 16 vCPUs (AMD EPYC).", "r²SCAN+rVV10 relaxation of the stack in our DFT code, with no result: 461 s on 16 vCPUs (AMD EPYC).", "r²SCAN+rVV10 relaxation of the stack in our DFT code (125 atoms): 1,111 s on 32 vCPUs (AMD EPYC).", "r²SCAN+rVV10 gating of the stack with frozen ions in our DFT code, 2 runs (125 atoms): 955 to 965 s each on 32 vCPUs (AMD EPYC).", "r²SCAN+rVV10 dielectric response of the bulk crystal in our DFT code (6 atoms): 30 s on 16 vCPUs (Intel Xeon)."]}